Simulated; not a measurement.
{"material": "amorphous Zn₀.₆Hf₀.₄O₁.₄ on Si", "family": "amorphous insulators on silicon, germanium and other cubic channels", "design": {"channel": "Si", "host": "Zn", "guest": "Hf", "share": 0.4, "nitrogen": 0}, "what": "one periodic stack of amorphous Zn₀.₆Hf₀.₄O₁.₄ and Si(001), with two interfaces", "formula": "Hf22Zn33O93Si88", "method": "A stack is periodic, with two abrupt interfaces on Si(001), and has no native oxide, interlayer, hydrogen or fixed charge. The insulator has just enough extra anions to take the electrons of the faces' cut bonds. The insulator was melted and quenched between the faces by the learned potential PET-MAD, with every mass set to 25 u, under restraints that keep the channel whole, its back bonds free of anions, the anions apart and the film unpolarised. Then r²SCAN relaxed it for up to about eight steps at one k-point, with the channel's inner planes held, and lined up the two sides by the potentials at their atoms. The insulator's edges are medians over 6 cells of the glass alone, which PET-MAD quenched and r²SCAN relaxed. They are from PBE0 with 1/ε∞ of exact exchange, in one snapshot of PET-MAD's zero-point and 300 K vibrations. The channel's edges are HSE06's at r²SCAN's lattice, with the valence edge raised as spin–orbit coupling raises r²SCAN's. The code is our DFT code, but for the channel's lattice and spin–orbit shift and the glass's ε∞, which are VASP's.", "check_against_measurements": {"summary": "This method failed its check, against internal photoemission from one group on 12 channels and photoemission from seven groups on silicon. Between channels, a change in the insulator's conduction edge over the channel's valence edge was 0.68 eV off (root mean square), where 0.5 was allowed and predicting no change gives 0.70. A change of insulator was 0.69 eV off for electrons, against 0.64, and 0.87 for holes, against 0.92. Without silica, both were about twice as far off as predicting no change. Against internal photoemission, the conduction edges of insulators other than silica lay 0.5 eV too low on silicon, on average, and 0.5 eV too high on germanium. Barriers for holes were 0.7 eV too high on average, and Al₂O₃'s and HfO₂'s on silicon 0.9 to 2.3 eV too high. Nine of the alloy channels weren't compared, SiGe among them. The channel's gap, which the barrier for electrons subtracts, is unchecked, as are the density, the permittivity and the bonds.", "properties": {}}, "caveats": ["The potential feels no long-range field, and it sets where the ions near the interface end up, and so the interface's dipole. Melting eight pairs again in r²SCAN moved their mean barriers by up to 0.7 eV, and the standard errors leave that out.", "A stack has a gap if r²SCAN gives it over 0.3 eV at its one k-point. The others are averaged in, and the mean is unsound if they are the majority.", "By our own rule, a cell is partly crystallised if its cations' strongest Bragg peak is over half a perfect crystal's. Glassy ones have 0.15 to 0.4 of it, and some lie between.", "The hybrid's gaps of these glasses can miss those of real films by about 2 eV either way. Silica's is 9.9 eV against a measured 8.9 (Afanas'ev and Stesmans, 2000)."], "this_stack": {"electron_barrier_ev": 0.243, "hole_barrier_ev": 3.254, "r2scan_gap_at_one_k_point_ev": 0.82}, "mean_of_all_stacks": {"electron_barrier_ev": 0.155, "hole_barrier_ev": 3.345, "percent_with_a_gap": 100.0}, "partly_crystallised": false, "strongest_bragg_peak_of_the_cations": 0.171, "mean_atom_of_the_channel_faces": {"bonds_to_insulator_anions": 2.0, "bonds_to_insulator_cations": 0.0, "bonds_along_the_face": 0.0, "share_with_under_four_bonds": 0.0}, "largest_force_left_ev_angstrom": 0.039, "quench_ps": 15.6, "structure_from_learned_potential": {"lattice_angstrom": [[10.88, 0.0, 0.0], [0.0, 10.88, 0.0], [0.0, 0.0, 31.961]], "sites_fractional": [["Si", 0.0307, 0.0142, 0.4277], ["Si", 0.2303, 0.2356, 0.4291], ["Si", 0.015, 0.5105, 0.4284], ["Si", 0.2128, 0.726, 0.426], ["Si", 0.5212, 0.0063, 0.4255], ["Si", 0.7292, 0.2131, 0.4265], ["Si", 0.516, 0.5149, 0.4246], ["Si", 0.7259, 0.7194, 0.4226], ["Si", 0.1248, 0.3737, 0.3846], ["Si", 0.3746, 0.1229, 0.3871], ["Si", 0.1208, 0.8706, 0.3821], ["Si", 0.3705, 0.6258, 0.385], ["Si", 0.6279, 0.3692, 0.3853], ["Si", 0.8778, 0.1151, 0.3849], ["Si", 0.6253, 0.8692, 0.3815], ["Si", 0.8742, 0.6149, 0.3835], ["Si", 0.9978, 0.2487, 0.3419], ["Si", 0.2512, 0.9989, 0.3418], ["Si", 0.9938, 0.7473, 0.3405], ["Si", 0.2495, 0.4985, 0.3414], ["Si", 0.4977, 0.2482, 0.3423], ["Si", 0.7517, 0.9966, 0.3405], ["Si", 0.4948, 0.7481, 0.3405], ["Si", 0.7489, 0.4937, 0.3407], ["Si", 0.125, 0.125, 0.2978], ["Si", 0.375, 0.375, 0.2978], ["Si", 0.125, 0.625, 0.2978], ["Si", 0.375, 0.875, 0.2978], ["Si", 0.625, 0.125, 0.2978], ["Si", 0.875, 0.375, 0.2978], ["Si", 0.625, 0.625, 0.2978], ["Si", 0.875, 0.875, 0.2978], ["Si", 0.0, 0.0, 0.2553], ["Si", 0.25, 0.25, 0.2553], ["Si", 0.0, 0.5, 0.2553], ["Si", 0.25, 0.75, 0.2553], ["Si", 0.5, 0.0, 0.2553], ["Si", 0.75, 0.25, 0.2553], ["Si", 0.5, 0.5, 0.2553], ["Si", 0.75, 0.75, 0.2553], ["Si", 0.125, 0.375, 0.2127], ["Si", 0.375, 0.125, 0.2127], ["Si", 0.125, 0.875, 0.2127], ["Si", 0.375, 0.625, 0.2127], ["Si", 0.625, 0.375, 0.2127], ["Si", 0.875, 0.125, 0.2127], ["Si", 0.625, 0.875, 0.2127], ["Si", 0.875, 0.625, 0.2127], ["Si", 0.0, 0.25, 0.1702], ["Si", 0.25, 0.0, 0.1702], ["Si", 0.0, 0.75, 0.1702], ["Si", 0.25, 0.5, 0.1702], ["Si", 0.5, 0.25, 0.1702], ["Si", 0.75, 0.0, 0.1702], ["Si", 0.5, 0.75, 0.1702], ["Si", 0.75, 0.5, 0.1702], ["Si", 0.125, 0.125, 0.1276], ["Si", 0.375, 0.375, 0.1276], ["Si", 0.125, 0.625, 0.1276], ["Si", 0.375, 0.875, 0.1276], ["Si", 0.625, 0.125, 0.1276], ["Si", 0.875, 0.375, 0.1276], ["Si", 0.625, 0.625, 0.1276], ["Si", 0.875, 0.875, 0.1276], ["Si", 0.0008, 0.0033, 0.0855], ["Si", 0.2436, 0.2528, 0.0842], ["Si", 0.9999, 0.506, 0.0835], ["Si", 0.2466, 0.7519, 0.0853], ["Si", 0.5041, 0.0003, 0.0837], ["Si", 0.7501, 0.2499, 0.0847], ["Si", 0.5043, 0.5004, 0.0853], ["Si", 0.7468, 0.7548, 0.0813], ["Si", 0.125, 0.3841, 0.0394], ["Si", 0.3731, 0.1262, 0.0442], ["Si", 0.1246, 0.8816, 0.0425], ["Si", 0.3832, 0.6345, 0.0451], ["Si", 0.6296, 0.3768, 0.0416], ["Si", 0.8842, 0.1332, 0.0425], ["Si", 0.632, 0.8913, 0.0349], ["Si", 0.8779, 0.6315, 0.0385], ["Si", 0.9809, 0.2765, 0.9965], ["Si", 0.2706, 0.9848, 0.0004], ["Si", 0.9789, 0.79, 0.9978], ["Si", 0.2847, 0.4897, 0.0033], ["Si", 0.4789, 0.2683, 0.0029], ["Si", 0.7852, 0.013, 0.9918], ["Si", 0.4785, 0.7768, 0.9987], ["Si", 0.7713, 0.483, 0.9977], ["O", 0.8201, 0.8929, 0.7086], ["Zn", 0.1202, 0.827, 0.7746], ["Hf", 0.6993, 0.5302, 0.7514], ["Zn", 0.8699, 0.5661, 0.5903], ["Hf", 0.2414, 0.5545, 0.669], ["O", 0.6227, 0.1117, 0.4385], ["O", 0.0584, 0.8189, 0.8318], ["Hf", 0.2382, 0.2891, 0.6194], ["O", 0.9827, 0.8004, 0.6539], ["Hf", 0.8861, 0.743, 0.8197], ["O", 0.5126, 0.7132, 0.9544], ["O", 0.206, 0.6492, 0.7885], ["Zn", 0.4014, 0.7967, 0.4956], ["Zn", 0.2844, 0.2968, 0.7329], ["O", 0.5135, 0.5248, 0.7823], ["O", 0.0657, 0.2548, 0.8661], ["O", 0.2617, 0.4762, 0.7319], ["O", 0.7021, 0.3874, 0.7983], ["Hf", 0.0614, 0.5299, 0.7618], ["O", 0.8895, 0.0347, 0.6072], ["Hf", 0.7754, 0.2481, 0.9094], ["O", 0.2165, 0.0387, 0.9575], ["Zn", 0.0002, 0.1888, 0.7326], ["O", 0.7716, 0.96, 0.5265], ["Hf", 0.0208, 0.438, 0.8583], ["O", 0.3076, 0.7587, 0.8905], ["O", 0.2846, 0.2744, 0.9145], ["O", 0.8614, 0.3648, 0.9823], ["O", 0.0266, 0.2237, 0.952], ["O", 0.1129, 0.4032, 0.8042], ["Zn", 0.6617, 0.5908, 0.6555], ["Zn", 0.6429, 0.0066, 0.8417], ["Zn", 0.7981, 0.2428, 0.7983], ["O", 0.7669, 0.1037, 0.9514], ["O", 0.971, 0.2062, 0.5311], ["O", 0.5452, 0.7495, 0.53], ["O", 0.9599, 0.4498, 0.4709], ["O", 0.0733, 0.5961, 0.6975], ["Hf", 0.145, 0.1393, 0.9105], ["O", 0.4513, 0.4519, 0.4639], ["Hf", 0.4184, 0.6887, 0.5822], ["O", 0.1178, 0.4275, 0.6417], ["O", 0.5144, 0.0488, 0.556], ["O", 0.0845, 0.1908, 0.6102], ["Zn", 0.8703, 0.8801, 0.5675], ["O", 0.918, 0.4092, 0.5726], ["O", 0.7268, 0.4956, 0.5153], ["Hf", 0.3642, 0.4079, 0.5177], ["Zn", 0.5888, 0.7585, 0.8069], ["O", 0.7798, 0.156, 0.856], ["Zn", 0.9606, 0.8534, 0.9087], ["O", 0.7344, 0.1613, 0.7421], ["O", 0.6321, 0.5754, 0.8703], ["Zn", 0.4265, 0.8174, 0.6727], ["Zn", 0.1137, 0.2228, 0.8082], ["Hf", 0.7061, 0.6732, 0.5159], ["O", 0.4489, 0.2765, 0.8382], ["O", 0.4529, 0.8547, 0.6162], ["O", 0.5344, 0.0442, 0.8863], ["O", 0.8694, 0.2876, 0.6556], ["O", 0.6161, 0.6225, 0.4408], ["Zn", 0.4012, 0.9391, 0.7571], ["O", 0.8626, 0.4063, 0.8905], ["O", 0.1276, 0.1273, 0.4366], ["Zn", 0.5025, 0.381, 0.6752], ["O", 0.1368, 0.5534, 0.8848], ["O", 0.3547, 0.5742, 0.5382], ["Hf", 0.5564, 0.4276, 0.8396], ["O", 0.6147, 0.3168, 0.893], ["O", 0.7818, 0.7596, 0.4676], ["Hf", 0.3682, 0.6172, 0.7594], ["O", 0.0025, 0.9661, 0.475], ["Zn", 0.3923, 0.9244, 0.8784], ["Zn", 0.9241, 0.0435, 0.8417], ["Zn", 0.1951, 0.6938, 0.9332], ["O", 0.2566, 0.2855, 0.4767], ["Hf", 0.9045, 0.2225, 0.5962], ["Hf", 0.4541, 0.2018, 0.8994], ["Zn", 0.9104, 0.9671, 0.6624], ["O", 0.0123, 0.0119, 0.8919], ["O", 0.4974, 0.3378, 0.55], ["O", 0.2959, 0.0729, 0.8708], ["Hf", 0.9632, 0.4378, 0.6755], ["O", 0.5963, 0.2247, 0.6454], ["O", 0.4106, 0.9825, 0.6962], ["Zn", 0.6064, 0.9555, 0.5156], ["O", 0.2374, 0.3329, 0.5586], ["Hf", 0.3559, 0.9841, 0.5832], ["Zn", 0.0841, 0.0217, 0.5896], ["Zn", 0.1518, 0.2081, 0.5234], ["Zn", 0.7849, 0.5767, 0.9029], ["O", 0.3822, 0.1615, 0.6111], ["Hf", 0.2055, 0.021, 0.6905], ["O", 0.5469, 0.6031, 0.614], ["O", 0.812, 0.7085, 0.5643], ["O", 0.7204, 0.5457, 0.9565], ["O", 0.4072, 0.5156, 0.8717], ["O", 0.2461, 0.8014, 0.4686], ["Zn", 0.5604, 0.1684, 0.7566], ["O", 0.8789, 0.8951, 0.9787], ["O", 0.8608, 0.7284, 0.8819], ["O", 0.1169, 0.6167, 0.4403], ["O", 0.6546, 0.4279, 0.6988], ["O", 0.3841, 0.382, 0.9932], ["O", 0.2136, 0.9526, 0.6318], ["Zn", 0.8779, 0.0753, 0.502], ["O", 0.9732, 0.7339, 0.7577], ["O", 0.4899, 0.9379, 0.4698], ["Hf", 0.887, 0.7177, 0.7005], ["O", 0.0445, 0.7555, 0.9527], ["O", 0.2268, 0.9099, 0.7408], ["Zn", 0.4499, 0.1393, 0.6714], ["O", 0.7931, 0.9274, 0.8135], ["O", 0.5084, 0.0414, 0.7935], ["O", 0.5119, 0.2038, 0.9593], ["O", 0.028, 0.0543, 0.6985], ["O", 0.7926, 0.2357, 0.4723], ["O", 0.9534, 0.5652, 0.817], ["O", 0.2587, 0.5476, 0.9571], ["O", 0.4463, 0.7769, 0.774], ["O", 0.7308, 0.6755, 0.7919], ["Zn", 0.1184, 0.7826, 0.6154], ["O", 0.6983, 0.6707, 0.7073], ["Zn", 0.7219, 0.2556, 0.6887], ["Hf", 0.5695, 0.208, 0.5817], ["O", 0.3553, 0.4188, 0.6484], ["O", 0.3671, 0.8743, 0.9868], ["Zn", 0.8001, 0.9934, 0.7551], ["O", 0.3724, 0.67, 0.6988], ["O", 0.0354, 0.3561, 0.7269], ["O", 0.5319, 0.8124, 0.8598], ["O", 0.2125, 0.0497, 0.5436], ["O", 0.8784, 0.5232, 0.733], ["Zn", 0.147, 0.8926, 0.5136], ["Hf", 0.8537, 0.3672, 0.5135], ["O", 0.9494, 0.1469, 0.79], ["O", 0.8527, 0.5734, 0.6501], ["O", 0.0482, 0.8575, 0.5647], ["O", 0.2563, 0.6709, 0.6204], ["Hf", 0.4886, 0.6688, 0.8955], ["O", 0.2396, 0.1672, 0.7722], ["O", 0.461, 0.259, 0.7206], ["Zn", 0.185, 0.6976, 0.8481], ["Zn", 0.3579, 0.1347, 0.8153], ["Zn", 0.2759, 0.4448, 0.9054], ["O", 0.7423, 0.2363, 0.5633], ["O", 0.3187, 0.8333, 0.5491], ["O", 0.2487, 0.1963, 0.6807]]}, "structure_after_r2scan": {"lattice_angstrom": [[10.88, 0.0, 0.0], [0.0, 10.88, 0.0], [0.0, 0.0, 31.961]], "sites_fractional": [["Si", 0.0282, 0.0132, 0.4266], ["Si", 0.2279, 0.233, 0.4282], ["Si", 0.0161, 0.5109, 0.4274], ["Si", 0.2126, 0.7266, 0.4252], ["Si", 0.5205, 0.0064, 0.4248], ["Si", 0.7279, 0.2127, 0.4258], ["Si", 0.5134, 0.5144, 0.4252], ["Si", 0.7245, 0.7198, 0.4227], ["Si", 0.1248, 0.3732, 0.3843], ["Si", 0.3736, 0.1224, 0.387], ["Si", 0.1205, 0.8705, 0.3816], ["Si", 0.3704, 0.6257, 0.3852], ["Si", 0.6262, 0.3697, 0.386], ["Si", 0.8763, 0.1156, 0.3845], ["Si", 0.625, 0.869, 0.3815], ["Si", 0.8727, 0.6151, 0.3839], ["Si", 0.9977, 0.2484, 0.3415], ["Si", 0.2508, 0.9987, 0.3413], ["Si", 0.9932, 0.7464, 0.3403], ["Si", 0.2494, 0.4987, 0.3411], ["Si", 0.4977, 0.2479, 0.3422], ["Si", 0.7511, 0.9964, 0.3401], ["Si", 0.4946, 0.7474, 0.3403], ["Si", 0.748, 0.4934, 0.3407], ["Si", 0.125, 0.125, 0.2978], ["Si", 0.375, 0.375, 0.2978], ["Si", 0.125, 0.625, 0.2978], ["Si", 0.375, 0.875, 0.2978], ["Si", 0.625, 0.125, 0.2978], ["Si", 0.875, 0.375, 0.2978], ["Si", 0.625, 0.625, 0.2978], ["Si", 0.875, 0.875, 0.2978], ["Si", 0.0, 0.0, 0.2553], ["Si", 0.25, 0.25, 0.2553], ["Si", 0.0, 0.5, 0.2553], ["Si", 0.25, 0.75, 0.2553], ["Si", 0.5, 0.0, 0.2553], ["Si", 0.75, 0.25, 0.2553], ["Si", 0.5, 0.5, 0.2553], ["Si", 0.75, 0.75, 0.2553], ["Si", 0.125, 0.375, 0.2127], ["Si", 0.375, 0.125, 0.2127], ["Si", 0.125, 0.875, 0.2127], ["Si", 0.375, 0.625, 0.2127], ["Si", 0.625, 0.375, 0.2127], ["Si", 0.875, 0.125, 0.2127], ["Si", 0.625, 0.875, 0.2127], ["Si", 0.875, 0.625, 0.2127], ["Si", 0.0, 0.25, 0.1702], ["Si", 0.25, 0.0, 0.1702], ["Si", 0.0, 0.75, 0.1702], ["Si", 0.25, 0.5, 0.1702], ["Si", 0.5, 0.25, 0.1702], ["Si", 0.75, 0.0, 0.1702], ["Si", 0.5, 0.75, 0.1702], ["Si", 0.75, 0.5, 0.1702], ["Si", 0.125, 0.125, 0.1276], ["Si", 0.375, 0.375, 0.1276], ["Si", 0.125, 0.625, 0.1276], ["Si", 0.375, 0.875, 0.1276], ["Si", 0.625, 0.125, 0.1276], ["Si", 0.875, 0.375, 0.1276], ["Si", 0.625, 0.625, 0.1276], ["Si", 0.875, 0.875, 0.1276], ["Si", 0.0011, 0.0023, 0.0859], ["Si", 0.2443, 0.2519, 0.0843], ["Si", 0.9997, 0.506, 0.0838], ["Si", 0.2473, 0.751, 0.0853], ["Si", 0.5032, 0.0002, 0.0837], ["Si", 0.7501, 0.2491, 0.0854], ["Si", 0.5039, 0.5, 0.0856], ["Si", 0.7463, 0.7549, 0.0815], ["Si", 0.1247, 0.3837, 0.0399], ["Si", 0.372, 0.1248, 0.0437], ["Si", 0.1242, 0.8806, 0.0426], ["Si", 0.3839, 0.6337, 0.0449], ["Si", 0.6279, 0.374, 0.0425], ["Si", 0.8831, 0.1313, 0.0435], ["Si", 0.6308, 0.8902, 0.0348], ["Si", 0.8756, 0.6299, 0.0388], ["Si", 0.9795, 0.2745, 0.9988], ["Si", 0.2697, 0.9823, 0.0003], ["Si", 0.9768, 0.7884, 0.999], ["Si", 0.2851, 0.4881, 0.0041], ["Si", 0.4787, 0.2675, 0.0031], ["Si", 0.7829, 0.012, 0.9933], ["Si", 0.4782, 0.7756, 0.9986], ["Si", 0.7683, 0.4789, 0.9992], ["O", 0.8116, 0.8916, 0.7101], ["Zn", 0.107, 0.8246, 0.7751], ["Hf", 0.6899, 0.5264, 0.7519], ["Zn", 0.8599, 0.5635, 0.5902], ["Hf", 0.23, 0.5501, 0.6692], ["O", 0.6217, 0.1116, 0.4391], ["O", 0.047, 0.8149, 0.8323], ["Hf", 0.227, 0.285, 0.6191], ["O", 0.9731, 0.7969, 0.6546], ["Hf", 0.8749, 0.7411, 0.8216], ["O", 0.5126, 0.7156, 0.9532], ["O", 0.1936, 0.6463, 0.7889], ["Zn", 0.3996, 0.799, 0.4955], ["Zn", 0.2711, 0.2931, 0.7336], ["O", 0.5045, 0.526, 0.7827], ["O", 0.0577, 0.2558, 0.8682], ["O", 0.25, 0.4722, 0.7326], ["O", 0.6927, 0.3856, 0.7989], ["Hf", 0.0493, 0.5262, 0.7629], ["O", 0.8821, 0.0291, 0.6074], ["Hf", 0.7636, 0.2529, 0.9127], ["O", 0.2183, 0.0337, 0.9563], ["Zn", 0.9946, 0.1842, 0.7351], ["O", 0.7671, 0.9639, 0.5264], ["Hf", 0.0116, 0.4384, 0.8602], ["O", 0.3002, 0.7587, 0.891], ["O", 0.2794, 0.2733, 0.9143], ["O", 0.8604, 0.3621, 0.9832], ["O", 0.0281, 0.2204, 0.9547], ["O", 0.099, 0.4, 0.8053], ["Zn", 0.6532, 0.5866, 0.6562], ["Zn", 0.6175, 0.9812, 0.8427], ["Zn", 0.7863, 0.2388, 0.8011], ["O", 0.7632, 0.1016, 0.9526], ["O", 0.9655, 0.2034, 0.5319], ["O", 0.5351, 0.7346, 0.5302], ["O", 0.9649, 0.4499, 0.4709], ["O", 0.0625, 0.5919, 0.6983], ["Hf", 0.1368, 0.1365, 0.9115], ["O", 0.4493, 0.4559, 0.4657], ["Hf", 0.4099, 0.6832, 0.5821], ["O", 0.1063, 0.4229, 0.6422], ["O", 0.5066, 0.0441, 0.5567], ["O", 0.0751, 0.185, 0.6114], ["Zn", 0.8615, 0.8753, 0.5662], ["O", 0.9092, 0.4054, 0.5732], ["O", 0.7267, 0.4895, 0.5139], ["Hf", 0.3578, 0.4032, 0.5178], ["Zn", 0.5748, 0.7478, 0.8049], ["O", 0.7766, 0.164, 0.8596], ["Zn", 0.9477, 0.8547, 0.9119], ["O", 0.7213, 0.1588, 0.7439], ["O", 0.6251, 0.5756, 0.8706], ["Zn", 0.4142, 0.8129, 0.6725], ["Zn", 0.1012, 0.2198, 0.8109], ["Hf", 0.697, 0.6658, 0.514], ["O", 0.4422, 0.2744, 0.8377], ["O", 0.4433, 0.8505, 0.6164], ["O", 0.5194, 0.0395, 0.8881], ["O", 0.8577, 0.2841, 0.6559], ["O", 0.6145, 0.6225, 0.4413], ["Zn", 0.3867, 0.9365, 0.7572], ["O", 0.8547, 0.4076, 0.8926], ["O", 0.1247, 0.1259, 0.437], ["Zn", 0.4912, 0.3763, 0.676], ["O", 0.1299, 0.5531, 0.8857], ["O", 0.3403, 0.5642, 0.5413], ["Hf", 0.5477, 0.4272, 0.8404], ["O", 0.6041, 0.3195, 0.8929], ["O", 0.7773, 0.76, 0.4684], ["Hf", 0.3552, 0.6127, 0.7596], ["O", 0.9977, 0.9637, 0.4738], ["Zn", 0.3754, 0.9243, 0.8828], ["Zn", 0.9076, 0.0434, 0.845], ["Zn", 0.1888, 0.69, 0.9345], ["O", 0.2539, 0.2822, 0.4762], ["Hf", 0.8945, 0.2182, 0.5962], ["Hf", 0.4472, 0.202, 0.8998], ["Zn", 0.8995, 0.9643, 0.663], ["O", 0.0048, 0.0093, 0.893], ["O", 0.4901, 0.332, 0.5502], ["O", 0.283, 0.0722, 0.87], ["Hf", 0.9521, 0.4336, 0.6762], ["O", 0.5831, 0.2212, 0.647], ["O", 0.3972, 0.9778, 0.6964], ["Zn", 0.6043, 0.9662, 0.5139], ["O", 0.2292, 0.3263, 0.5586], ["Hf", 0.3469, 0.9792, 0.5831], ["Zn", 0.0733, 0.0172, 0.5889], ["Zn", 0.1477, 0.2024, 0.5222], ["Zn", 0.7755, 0.5779, 0.9054], ["O", 0.3707, 0.1564, 0.6115], ["Hf", 0.1933, 0.0161, 0.6899], ["O", 0.5339, 0.5982, 0.6161], ["O", 0.8008, 0.704, 0.5631], ["O", 0.71, 0.5336, 0.9575], ["O", 0.399, 0.5179, 0.8711], ["O", 0.2442, 0.8011, 0.4683], ["Zn", 0.5483, 0.1683, 0.7591], ["O", 0.8771, 0.894, 0.9792], ["O", 0.8501, 0.7294, 0.8837], ["O", 0.1168, 0.6177, 0.4398], ["O", 0.6436, 0.426, 0.6994], ["O", 0.3834, 0.3803, 0.9926], ["O", 0.2029, 0.9475, 0.6315], ["Zn", 0.875, 0.0741, 0.5002], ["O", 0.9611, 0.7299, 0.7587], ["O", 0.4878, 0.9388, 0.4694], ["Hf", 0.8773, 0.7156, 0.7013], ["O", 0.0387, 0.7521, 0.9533], ["O", 0.2119, 0.9092, 0.7413], ["Zn", 0.4358, 0.1367, 0.6728], ["O", 0.7801, 0.9263, 0.8155], ["O", 0.4932, 0.0372, 0.794], ["O", 0.5145, 0.2063, 0.9587], ["O", 0.0173, 0.0528, 0.699], ["O", 0.7932, 0.2356, 0.4716], ["O", 0.9421, 0.5632, 0.8186], ["O", 0.2585, 0.5467, 0.9577], ["O", 0.43, 0.7741, 0.7744], ["O", 0.7223, 0.6728, 0.7919], ["Zn", 0.1077, 0.7783, 0.6151], ["O", 0.689, 0.669, 0.7082], ["Zn", 0.711, 0.2514, 0.6898], ["Hf", 0.5592, 0.2029, 0.583], ["O", 0.3435, 0.414, 0.6489], ["O", 0.3657, 0.8717, 0.9864], ["Zn", 0.7902, 0.9923, 0.7569], ["O", 0.3593, 0.6665, 0.6995], ["O", 0.025, 0.3522, 0.7275], ["O", 0.5265, 0.8129, 0.8581], ["O", 0.2037, 0.0438, 0.5434], ["O", 0.8682, 0.5189, 0.7337], ["Zn", 0.1398, 0.8864, 0.5126], ["Hf", 0.8578, 0.3665, 0.5121], ["O", 0.9374, 0.1422, 0.7915], ["O", 0.8424, 0.5699, 0.6504], ["O", 0.04, 0.8523, 0.5639], ["O", 0.2456, 0.6674, 0.6212], ["Hf", 0.4824, 0.6709, 0.895], ["O", 0.2244, 0.1665, 0.7735], ["O", 0.4489, 0.2566, 0.7222], ["Zn", 0.1765, 0.6973, 0.8489], ["Zn", 0.3455, 0.1346, 0.8159], ["Zn", 0.2709, 0.4445, 0.9063], ["O", 0.7318, 0.227, 0.5658], ["O", 0.3124, 0.8283, 0.549], ["O", 0.2397, 0.1909, 0.6814]]}, "definitions": "The barrier for holes is the channel's valence edge less the insulator's, and that for electrons is the insulator's conduction edge less the channel's. By our own rule, the glass's valence edge passes over one filled level for every 20 anions, which in oxides usually puts it 0.2 to 0.7 eV under the highest, and with nitrogen can put it further. Its conduction edge passes over up to as many empty levels that are spread over fewer than ten atoms.", "run_times": ["r²SCAN and HSE06 on the channel's crystal in our DFT code (8 atoms): 26 s on 16 vCPUs (Intel Xeon).", "melt, quench and vibrations of the glass with PET-MAD, 6 runs (120 atoms): 1,424 to 3,411 s each on 4 vCPUs (AMD EPYC, Intel Xeon).", "r²SCAN relaxation of the glass in our DFT code, 6 runs (120 atoms): 256 to 557 s each on 16 vCPUs (AMD EPYC, Intel Xeon).", "levels of the glass in our DFT code, once with HSE06 and twice with dielectric-dependent PBE0, 6 runs (120 atoms): 662 to 1,218 s each on 16 vCPUs (AMD EPYC, Intel Xeon).", "melt and quench of the insulator on the channel with PET-MAD, 10 runs (236 atoms): 957 to 4,387 s each on 16 vCPUs (AMD EPYC, Intel Xeon).", "r²SCAN relaxation of the stack in our DFT code, 10 runs (236 atoms): 171 to 645 s each on 16 vCPUs (AMD EPYC, Intel Xeon)."]}